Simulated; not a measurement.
{"formula": "Rb3PdH5", "space_group": "P4/mbm", "property": "point defect", "of": {"defect": "H vacancy", "site": ["H", "2b", 0, 0, 0.5]}, "method": {"name": "r²SCAN supercell at one k-point, searched from several starting structures in PBEsol, corrected for its size, and set against HSE06's band edges", "program": "VASP 6.6.1, with our DFT code for the band edges and the permittivity, and pydefect 0.10.1 for the correction", "known_error": "Seven anion vacancies' levels were 0.6 eV from measured ones on average; formation energies were 0.5 eV off for Schottky and Frenkel pairs, nearly all in halides, and a like calculation of neutral oxygen vacancies was 0.8 eV off."}, "notes": ["The remaining notes are on the crystal's structure and ground state.", "The gap in r²SCAN is typically 20 to 30% too narrow, by our tests."], "caution": "Some of these results are doubtful; see the notes after them.", "values": {"host_band_gap_eV": 3.8, "stable_charges": [1, 0, -1], "further_charges_may_be_stable": true, "transition_levels": [{"charges": "+1/0", "above_valence_band_eV": 2.56, "below_conduction_band_eV": 1.24}, {"charges": "0/-1", "above_valence_band_eV": 3.57, "below_conduction_band_eV": 0.23}], "formation_energy_with_fermi_level_at_valence_band_top_eV": {"+1": -1.98, "0": 0.59, "-1": 4.16}, "formation_energy_with_fermi_level_in_mid_gap_eV": -0.07, "growth_for_these_energies": {"chemical_potentials_from_elements_at_0_K_eV": {"H": -0.48}, "in_equilibrium_with": ["solid RbH from the Materials Project", "solid Rb₂PdH₂ (structure by analogy)"]}, "unpaired_electrons": {"+1": 0, "0": 1, "-1": 0}, "capture_of_a_carrier": {"charge_before": 0, "captures": "hole", "zero_phonon_line_eV": 2.56, "relaxation_energy_eV": 0.6, "mean_phonon_energy_meV": 54, "huang_rhys_factor": 11.1, "classical_barrier_to_nonradiative_capture_eV": 1.6, "emission_peak_if_radiative_eV": 1.96, "emission_width_at_300_K_eV": 0.48}}, "structure": {"cell": {"a": 7.727, "c": 6.024}, "sites": [["Rb", "2a", 0, 0, 0], ["Rb", "4h", 0.1841, 0.6841, 0.5], ["Pd", "2d", 0, 0.5, 0], ["H", "2b", 0, 0, 0.5], ["H", "8k", 0.3922, 0.8922, 0.1911]], "relaxed_in": "r²SCAN", "starting_structure": "a measured one, of the deuterated compound, from the Crystallography Open Database"}, "ground_state": {"method": "r²SCAN", "program": "our DFT code", "energy_above_hull_meV_per_atom": 0, "magnetic_order": "none"}, "notes_on_the_results": {"notes": ["Charges from +1 to −1 were calculated, in a supercell of 54 atoms whose images lie 9.8 Å apart. There, at one mean-value k-point, away from Γ, VASP relaxed seven defect structures with PBEsol, and then, with r²SCAN, the best at each charge that the defect held. A relaxation stops, often at its first step in the second functional, once it is predicted to gain under 4 meV more in the first or 8 meV in the second, and that gain is counted. One that runs out of steps may have up to 50 meV left. The size correction (after Kumagai and Oba) uses a static permittivity of 7.9 to 8.9 by axis. Of two sites it is on the one that is lowest at a charge of +1, by 1.24 eV in PBEsol. Its other charges were started only there, and on another site its levels may differ.", "Aligned by the mean electrostatic potential, HSE06's valence-band top lies 0.47 eV below r²SCAN's, and its conduction-band bottom 0.28 eV above r²SCAN's, whose gap is 3.05 eV with the supercell's settings. Unless it is said below, a deep level stays put while those edges move, so its depth changes by that edge's shift.", "At a charge of +1, its 6 nearest Rb (at first 2.83 to 3.01 Å away) move about 0.15 Å outwards. At a charge of 0, with one unpaired electron and 84% of the atoms' spin on six Rb, its 6 nearest Rb (at first 2.83 to 3.01 Å away) move about 0.1 Å outwards. At a charge of −1, its 6 nearest Rb (at first 2.83 to 3.01 Å away) move about 0.1 Å outwards.", "By these energies the crystal can't form from H₂ at 1000 K and 1 bar (−0.71 eV for H), so the growth that needs the least of that gas is taken, whether or not it is the best.", "At a charge of 0 the defect can capture a hole from the valence-band top, which frees 2.56 eV. The atoms then move, by 3.4 amu^½ Å in mass-weighted distance, and give 0.60 eV to phonons, so the emission peaks at 1.96 eV. Of that relaxation, 0.36 eV is the correction for the cell's size, mostly for the ions' polarisation beyond it. The motion and its forces are only those within the cell. By the forces that set off that motion, the phonons' mean energy is 54 meV, and so the Huang–Rhys factor is 11. That makes the band 0.42 eV wide at half its height in the cold, and 0.48 eV at 300 K. The two states' parabolas cross 1.6 eV up, which is the classical barrier to capture without light. Any error in HSE06's gap passes into these energies. Stiff modes rule the phonons' mean energy, so the Huang–Rhys factor is a lower bound. The hole is taken from its band's edge, though by this method it first traps itself in this crystal, by 0.24 eV, which would lower the zero-phonon line by as much. In our tests in GaN, this method's emission peaks were 0.15 to 0.9 eV too low.", "A separate search, for the crystal's doping limits, found this defect lower, with a formation energy at the valence-band top of 3.48 eV at a charge of −1, though perhaps on another site. So a stable charge or a level may be missing or wrong here.", "With the Fermi level less than 1.98 eV above the valence-band top its energy is below zero, so it would form until it had pushed the Fermi level back.", "The level (0/−1) lies inside r²SCAN's own conduction band, and would leave the gap if it moved with that edge to HSE06's. By this method, the last electron at a charge of −1 is bound hardly more deeply, if at all, than one that traps itself in the perfect crystal, which gains 0.57 eV with its self-interaction avoided. So it may belong or pass to the host, and that charge may not be stable. In such a compound of Pd, HSE06's gap may be too wide as well as too narrow, and the levels' depths err with it. The edges' error also passes into the formation energies of charged states, and of those with a shallow or localised carrier."]}, "run_times": {"this_property": ["Our DFT code, r²SCAN single point (18 atoms, 36 k-points): 14 s on 4 vCPUs (Intel Xeon).", "Our DFT code, HSE06 single point with band energies (18 atoms, 3×3×3 k-mesh, bands at 2 k-points): 23 s on 16 vCPUs (AMD EPYC).", "Our DFT code, r²SCAN single point with band energies (18 atoms, 54 k-points, bands at 4 k-points): 17 s on 4 vCPUs (Intel Xeon).", "Our DFT code, r²SCAN DFPT Γ-point phonons, permittivity and Born charges with their ground state (18 atoms, 36 k-points, further k-points of its own for the field's response): 17 s on 16 vCPUs (AMD EPYC).", "pydefect, finite-size charge corrections, 8 runs: 2 to 4 s each on 4 vCPUs, summing to 21 s.", "Its runs, timed or not, include those on the perfect crystal, and any on an element, but not those behind its hull of competing phases."]}}